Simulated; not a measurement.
{"formula": "LuAlSi", "space_group": "Cmcm", "property": "Seebeck coefficient against doping and temperature", "of": {"carriers": "holes"}, "method": {"name": "Boltzmann equation at a constant relaxation time, on r²SCAN's bands with spin–orbit coupling", "program": "The DFT code and BoltzTraP2 26.3.1", "known_error": "In our tests on six undoped semimetals at 300 K, it had the wrong sign in four, and missed the measured coefficients by 9 to 177 μV/K. In later tests with the DFT code on ScAs and WSi₂, whose bands overlap by over 1 eV, it had the right signs, and missed their small coefficients by up to 7 μV/K. Our only test on a doped crystal whose bands overlap by over 0.1 eV in r²SCAN was Cu₃SbSe₄, which is really a semiconductor, and there it missed measured coefficients by up to 340 μV/K."}, "notes": ["Each mass is that of one parabolic band with as many holes and the same conductivity or Seebeck coefficient. Those are of the holes alone, and count the undoped crystal's own among them.", "The values without an axis are for grains of all orientations side by side.", "While one sign of carrier conducts, the coefficient depends on how the relaxation time changes with energy, and not on its length. The second set of values has scattering in proportion to the density of states, which in doped crystals missed measurements by more, nearly always falling short, and sometimes had the wrong sign. Among undoped semimetals it had the measured sign in CoSi, NbP, NbAs, TaAs and ScAs, but on r²SCAN's bands not in Fe₂VAl.", "Doping only moves the Fermi level in the static crystal's bands, which is crude at 10²¹ per cm³. Phonon drag and polarons are left out, and whether the crystal can be so doped or so heated isn't calculated."], "caution": "Some of these results are doubtful; see the notes after them.", "structure": {"cell": {"a": 3.941, "b": 9.996, "c": 5.586}, "sites": [["Lu", "4c", 0, 0.305, 0.25], ["Al", "4a", 0, 0, 0], ["Si", "4c", 0, 0.6019, 0.25]], "relaxed_in": "r²SCAN", "starting_structure": "a calculated one from the Materials Project"}, "values": {"seebeck_coefficient_microvolt_per_K": null}, "ground_state": {"method": "r²SCAN", "program": "dft", "energy_above_hull_meV_per_atom": 0, "magnetic_order": "none"}, "notes_on_the_results": {"notes": ["The interpolation misses further points by about 25 meV, which is more than our check allows. So the figures are only a guide, and aren't counted as this crystal's values.", "The undoped crystal's own electrons and holes change the coefficient by 10 μV/K or more up to 10²¹ per cm³ at 300 K, up to 10²¹ at 600 K and up to 10²¹ at 900 K, and the second set's often at heavier doping and lower temperature too. Those values hang on the overlap, and on giving electrons and holes the same relaxation time. r²SCAN can close a real gap.", "The bands have an overlap of 1.74 eV, against an overlap of 1.60 eV without spin–orbit coupling. A narrow gap or an overlap can change much with the method, and these results with it.", "Within 0.3 eV of their top, the valence bands have maxima at a point near k = (0.01, 0.72, 0.15) (4 valleys). Here k is in the reciprocal axes of the conventional cell. Valleys with a barrier of under 15 meV between them count as one.", "BoltzTraP2 interpolated the bands from 743 k-points that symmetry leaves distinct, and misses further points in and around the overlap by about 25 meV.", "If the real crystal has a gap, even HSE06 may leave it too narrow or closed, since the structure was relaxed without one, which can move the bonds that set it.", "The undoped values hang on the overlap, and the coefficient above all on the assumption that electrons and holes have the same relaxation time.", "The highest power factor is sought among the dopings of 10¹⁷ to 10²¹ per cm³ that give the coefficient the carriers' own sign, and leave the Fermi level within 0.5 eV of the overlap. At 300, 600 and 900 K it is still rising at one of those limits. At 300, 600 and 900 K its coefficient is under 100 μV/K in size, so the carriers' own conduction of heat would leave a poor thermoelectric."]}, "run_times": {"this_property": ["r²SCAN+SOC single point with band energies, 4 runs (6 atoms, 540 k-points): from 9 s (bands at 83 k-points) to 25 s (bands at 260 k-points) on 16 vCPUs (AMD EPYC), summing to 75 s.", "BoltzTraP2, band interpolation and Boltzmann transport (6 atoms, 10 bands, 743 irreducible k-points): 40 s on 4 vCPUs (Intel Xeon).", "BoltzTraP2, band interpolation and search for valleys (6 atoms, 10 bands, 743 irreducible k-points): 33 s on 4 vCPUs (Intel Xeon).", "Together these used 25 vCPU-minutes."]}}